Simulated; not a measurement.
{"formula": "AgInO2", "space_group": "R-3m", "property": "a calculation that gave no result", "of": "the paramagnet's gap, local moments and mass enhancement, from its d electrons' repulsion", "method": {"name": "DFT+DMFT, starting from the crystal as relaxed in r²SCAN", "program": "Quantum ESPRESSO 7.5", "settings": {"double_counting": "following", "kelvin": 600, "anion_u": true}, "in_general": "Dynamical mean-field theory solves open d shells' density–density repulsion by quantum Monte Carlo, without magnetic order, spin–orbit coupling or correlations between atoms. It starts from DFT, with a fixed U lowering anions' p levels. U is from linear response (±0.5 eV), and J 70% of the atom's. Gaps are mostly within 1 eV of measurement (Fe₂O₃'s is nearly doubled), γ within about threefold. Some Mott insulators stay metallic. Its bands are r²SCAN's, or PBEsol's if that loop fails, lets a d count run away or loses a high spin. In our tests its gaps on r²SCAN's and PBEsol's bands differed by up to about 0.8 eV, either way. On r²SCAN's its γ was lower in 9 of 10 metals, typically by 15%, and so further below measurement in 8. On r²SCAN's bands over a third of the high-spin oxides of Mn, Fe and Co didn't settle, and so got no values. On PBEsol's, the fluoride MnF₂'s gap is 2 to 4 eV too narrow. Quantum ESPRESSO gives the bands and U. TRIQS gives the orbitals and lattice sums, and w2dynamics the Monte Carlo, which TRIQS repeats. Our own scripts run the loop, fit the self-energy, and derive gaps, masses and γ."}, "notes": ["Its times may leave out other runs that it had begun."], "structure": {"cell": {"a": 3.284, "c": 18.951}, "sites": [["Ag", "3a", 0, 0, 0], ["In", "3b", 0, 0, 0.5], ["O", "6c", 0, 0, 0.11]], "relaxed_in": "r²SCAN", "starting_structure": "a measured one from the Crystallography Open Database"}, "notes_on_the_results": {"notes": ["In PBEsol without spin, the d shell of Ag has under 0.25 states in the nearest 1.5 eV of the filled bands or of the empty ones. That is this method's cut-off, so it finds no open shell to correlate."]}, "run_times": {"this_calculation": ["Quantum ESPRESSO, PBEsol ground state with its orbital projections (4 atoms): 6 s on 16 vCPUs (Intel Xeon)."]}}